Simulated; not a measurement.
{"molecule": "Ta(allyl)Cl4", "what": "The cross section and rate for the ionisation of (allyl)tetrachlorotantalum by electrons, with its polarisability, in the gas", "formula": "C3H5Cl4Ta", "ligands": {"allyl": "allyl"}, "about": "Each species is calculated as one molecule in vacuum, in its lowest form found. Molecules are chosen to fill series, and some have never been made.", "series": ["The ions of TaCl4X, in the gas"], "method": {"structure": "The lowest form found of the neutral, a singlet, from starts that the learned potential OrbMol-v2 proposed. It was relaxed in ωB97X-D3(BJ), in PySCF.", "cross_section": "The binary-encounter-Bethe (BEB) model of Kim and Rudd (Phys. Rev. A 50, 3954), a formula with no fitted constant, on the binding and kinetic energies of Hartree–Fock orbitals from PySCF 2.15.1. Those are in def2-TZVP. The level with the largest share (98%) of the orbital that ωB97X-D3(BJ)'s ion lacks is moved to ωB97M-V's vertical ionisation energy, as is any that lies above that, and the others keep Hartree–Fock's energies, which are often too deep. The rates depend strongly on those levels, so they're rougher than the peak. It's the total over all the ions that a collision gives, but leaves out excitation followed by autoionisation. Orbitals of like energies are listed together. Atoms beyond Ne have that basis uncontracted, and SBKJC core potentials, after Huo and Kim (Chem. Phys. Lett. 319, 576). Ionisation from those cores is left out.", "on_G₀W₀'s_levels": "The same sum, on ωB97X-D3(BJ)'s orbitals in that basis, with their binding energies from PySCF's G₀W₀ (density-fitted, by analytic continuation), and with no level moved. Each estimates a band of the photoelectron spectrum, without spin–orbit coupling, though beyond about 20 eV a real band often breaks up into satellites. Levels that DFT puts deeper than 40 eV only keep DFT's energies, and are marked so. A level's make-up is Löwdin's, in the free atoms' orbitals.", "dipole_and_polarisability": "ωB97M-V without its VV10 term, in PySCF, with all electrons in x2c-TZVPPall and diffuse functions. The polarisability is the electronic part alone, from the dipole in small static fields."}, "checks_against_measurements": ["On 1 measured peak cross section of a transition metal's compound, BEB on Hartree–Fock's levels is off by 0.30 Å² (2.0%), but that is too few to judge. BEB on G₀W₀'s levels is off by 9.7%.", "The rates, and the cross sections away from the peak, aren't checked.", "On 23 measured first photoelectron bands of transition metals' compounds (mostly closed shells), G₀W₀ is off by a mean of 0.25 eV (2.6%) and at most 0.7 eV, which passes the limit of 5% that was set beforehand. Their deeper levels aren't checked.", "On 16 measured polarisabilities (of hydrides, halides, three metallocenes and OsO4), ωB97M-V is off by a mean of 0.31 Å³ (3.6%), which passes the limit of 6% that was set beforehand, as do its trends. It had no case like this one, so this counts as unchecked."], "vertical_ionisation_energy_eV": {"ωB97M-V": 9.42, "PBE0-D3(BJ)": 9.22, "r²SCAN-D4": 9.07, "B2GP-PLYP-D3(BJ)": 9.34}, "Hartree–Fock_orbitals_[binding_eV,kinetic_eV,electrons]": [[10.1, 31.0, 2, "moved to the ionisation energy"], [12.0, 26.1, 6], [12.5, 24.1, 2], [13.2, 26.3, 2], [13.3, 22.9, 2], [13.8, 26.4, 2], [14.0, 22.3, 4], [14.6, 21.8, 2], [14.8, 27.1, 2], [15.1, 27.7, 2], [15.7, 29.2, 4], [16.0, 24.1, 2], [17.5, 30.4, 2], [19.0, 27.0, 2], [21.8, 32.7, 2], [26.2, 37.8, 2], [29.3, 16.0, 6], [29.9, 19.3, 2], [30.8, 34.3, 2], [52.9, 46.6, 6], [92.0, 36.2, 2], [306.9, 435.9, 6]], "BEB_cross_section_Å²": {"10 eV": 0.0886, "12 eV": 0.415, "15 eV": 2.43, "20 eV": 7.8, "30 eV": 15.2, "50 eV": 21.3, "70 eV": 22.6, "100 eV": 21.9, "200 eV": 17.2, "500 eV": 10.0, "1000 eV": 6.04}, "its_peak": {"eV": 73, "Å²": 22.6}, "BEB_rate_coefficient_for_Maxwellian_electrons_m³_per_s": {"kT = 2 eV": {"value": 3.9e-16, "with_the_methods'_highest_and_lowest_ionisation_energies": [3.9e-16, 4.4e-16]}, "kT = 3 eV": {"value": 3.7e-15, "with_the_methods'_highest_and_lowest_ionisation_energies": [3.7e-15, 3.9e-15]}, "kT = 5 eV": {"value": 2.7e-14, "with_the_methods'_highest_and_lowest_ionisation_energies": [2.7e-14, 2.8e-14]}, "kT = 10 eV": {"value": 1.5e-13, "with_the_methods'_highest_and_lowest_ionisation_energies": [1.5e-13, 1.5e-13]}}, "on_G₀W₀'s_levels": {"G₀W₀_levels_[binding_eV,kinetic_eV,electrons,make-up]": [[9.6, 32.2, 2, "56% C 2p, 29% Cl 3p"], [11.2, 26.4, 6, "90% Cl 3p"], [11.5, 24.4, 2, "98% Cl 3p"], [12.2, 23.4, 2, "83% Cl 3p"], [12.2, 27.0, 2, "83% Cl 3p"], [12.7, 27.5, 2, "50% Cl 3p, 30% C 2p"], [12.9, 23.0, 4, "78% Cl 3p"], [13.4, 23.0, 2, "70% Cl 3p"], [13.4, 27.4, 2, "67% Cl 3p"], [13.8, 28.2, 2, "52% Cl 3p"], [14.2, 27.7, 2, "46% Cl 3p"], [14.2, 31.3, 2, "58% C 2p, 24% H 1s"], [14.6, 24.1, 2, "51% Cl 3p, 27% C 2p"], [15.8, 30.1, 2, "66% C 2p, 22% H 1s"], [17.2, 27.5, 2, "63% C 2p, 26% H 1s"], [19.4, 33.0, 2, "36% C 2p, 31% H 1s"], [22.6, 38.7, 2, "48% C 2s, 24% C 2p"], [24.5, 16.4, 6, "89% Cl 3s"], [25.2, 22.7, 2, "65% Cl 3s"], [26.1, 30.8, 2, "44% C 2s, 24% Cl 3s"], [47.8, 46.5, 6, "98% Ta 5p", "DFT's"], [82.3, 36.6, 2, "97% Ta 5s", "DFT's"], [280.7, 435.4, 6, "99% C 1s", "DFT's"]], "BEB_cross_section_Å²": {"10 eV": 0.0626, "12 eV": 0.69, "15 eV": 3.95, "20 eV": 10.3, "30 eV": 18.8, "50 eV": 25.2, "70 eV": 26.3, "100 eV": 25.2, "200 eV": 19.5, "500 eV": 11.2, "1000 eV": 6.74}, "its_peak": {"eV": 69, "Å²": 26.3}, "BEB_rate_coefficient_for_Maxwellian_electrons_m³_per_s": {"kT = 2 eV": 5.7e-16, "kT = 3 eV": 5.2e-15, "kT = 5 eV": 3.6e-14, "kT = 10 eV": 1.9e-13}, "agreement": "Its first level, at 9.56 eV, is 1% above ωB97M-V's vertical ionisation energy. Its peak is 16% above that on Hartree–Fock's levels, and its rate at kT = 3 eV is 41% above theirs."}, "in_ωB97M-V": {"dipole_moment_D": 3.0, "mean_polarisability_Å³": 20.5}, "atoms_in_ωB97X-D3(BJ)_Å": "Ta 0.000 0.000 0.000; C -0.825 -1.402 1.471; C 0.407 -1.123 2.221; C 1.650 -1.386 1.743; H -1.748 -1.083 1.967; H -0.902 -2.401 1.030; H 0.332 -0.461 3.090; H 2.534 -0.979 2.242; H 1.823 -2.066 0.904; Cl 2.091 0.903 -0.418; Cl 0.406 -1.857 -1.345; Cl -0.561 1.683 1.500; Cl -1.561 0.758 -1.469", "run_times": ["ωB97X-D3(BJ) relaxations of a neutral species, with its vibrations, and its single points in four functionals and with spin–orbit coupling, and its ions at that structure, its Hartree–Fock orbitals and its dipole in small fields, in PySCF (13 atoms): 935 s on 8 vCPUs (AMD EPYC).", "ωB97X-D3(BJ) single points of a neutral and its cation, with the neutral's Hartree–Fock orbitals and G0W0 levels, in PySCF (13 atoms): 192 s on 8 vCPUs (Intel Xeon)."]}